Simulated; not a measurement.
{"formula": "Tm(SeO3)Cl", "space_group": "Pnma", "property": "infrared spectrum", "method": {"name": "r²SCAN, from the harmonic vibrations at Γ and the Born charges", "program": "our DFT code", "known_error": "In our tests of r²SCAN on 200 measured infrared and Raman lines of 41 crystals, half of the frequencies were within 1.6% and nine in ten within 7%, soft ones worst, but no intensity was compared with a measurement; none of those tests used our PAW files with 4f in the core."}, "notes": ["By symmetry, the optical modes are 11Ag + 7B1g + 11B2g + 7B3g, seen in Raman spectra alone; 10B1u + 6B2u + 10B3u, seen in infrared spectra alone; and 7Au, seen in neither.", "Only a few kinds of bond are examined in naming a mode's motion, so it may also stretch others.", "The lines are at their harmonic, transverse frequencies. Stability away from Γ wasn't calculated. Intensities are areas, averaged over directions and for a mole of the formula as it's written. A relative one has the largest as 100, and is null where symmetry forbids the line. Brackets give the direction of the field that is absorbed. Only the main shares of the kinetic energy are given.", "The remaining notes are on the crystal's structure and ground state.", "Tm is calculated as trivalent, with its 4f electrons held in the core, so their moment and levels are left out. Its PAW file is pslibrary's, regenerated with an added f projector that was set by agreement with VASP.", "Tm's empty 4f level may really lie below the conduction band, and narrow the gap.", "The gap in r²SCAN is usually too narrow, unless a real 4f level lies inside it."], "values": {"infrared_active_lines": 26, "strongest_line_cm-1": 657, "its_intensity_km_per_mol": 990, "total_intensity_km_per_mol": 3437, "highest_polar_longitudinal_frequency_cm-1": 913, "lines": [{"frequency_cm-1": 45, "symmetry": "Au", "relative_intensity": null, "raman_active": false, "kinetic_energy": "Tm 48%, Se 36%"}, {"frequency_cm-1": 63, "symmetry": "B2g", "relative_intensity": null, "raman_active": true, "kinetic_energy": "Tm 47%, Se 23%, Cl 18%"}, {"frequency_cm-1": 68, "symmetry": "Ag", "relative_intensity": null, "raman_active": true, "kinetic_energy": "Se 50%, O 23%, Tm 22%", "motion": "shifts SeO₃ groups"}, {"frequency_cm-1": 68, "symmetry": "B1u (∥ c)", "relative_intensity": 0, "raman_active": false, "kinetic_energy": "Tm 56%, Se 19%, O 17%"}, {"frequency_cm-1": 73, "symmetry": "B2u (∥ b)", "relative_intensity": 0, "raman_active": false, "kinetic_energy": "O 58%, Cl 40%"}, {"frequency_cm-1": 79, "symmetry": "Au", "relative_intensity": null, "raman_active": false, "kinetic_energy": "Cl 83%"}, {"frequency_cm-1": 81, "symmetry": "B3g", "relative_intensity": null, "raman_active": true, "kinetic_energy": "Cl 80%"}, {"frequency_cm-1": 87, "symmetry": "B1g", "relative_intensity": null, "raman_active": true, "kinetic_energy": "Cl 72%"}, {"frequency_cm-1": 88, "symmetry": "B3u (∥ a)", "relative_intensity": 3, "raman_active": false, "kinetic_energy": "Se 37%, Tm 27%, Cl 24%"}, {"frequency_cm-1": 88, "symmetry": "Ag", "relative_intensity": null, "raman_active": true, "kinetic_energy": "Tm 74%"}, {"frequency_cm-1": 97, "symmetry": "B3g", "relative_intensity": null, "raman_active": true, "kinetic_energy": "Tm 34%, Se 33%, O 28%"}, {"frequency_cm-1": 103, "symmetry": "B1g", "relative_intensity": null, "raman_active": true, "kinetic_energy": "Se 37%, Cl 26%, Tm 24%"}, {"frequency_cm-1": 105, "symmetry": "Ag", "relative_intensity": null, "raman_active": true, "kinetic_energy": "Cl 75%"}, {"frequency_cm-1": 105, "symmetry": "B2u (∥ b)", "relative_intensity": 6, "raman_active": false, "kinetic_energy": "Cl 45%, O 42%"}, {"frequency_cm-1": 108, "symmetry": "B3u (∥ a)", "relative_intensity": 0, "raman_active": false, "kinetic_energy": "Cl 63%, Se 23%"}, {"frequency_cm-1": 108, "symmetry": "B2g", "relative_intensity": null, "raman_active": true, "kinetic_energy": "Tm 48%, O 25%, Se 17%"}, {"frequency_cm-1": 111, "symmetry": "B1u (∥ c)", "relative_intensity": 0, "raman_active": false, "kinetic_energy": "O 38%, Se 34%, Tm 20%"}, {"frequency_cm-1": 114, "symmetry": "B2g", "relative_intensity": null, "raman_active": true, "kinetic_energy": "Tm 46%, Se 27%, O 19%"}, {"frequency_cm-1": 126, "symmetry": "B3g", "relative_intensity": null, "raman_active": true, "kinetic_energy": "O 75%", "motion": "turns SeO₃ groups"}, {"frequency_cm-1": 143, "symmetry": "B1u (∥ c)", "relative_intensity": 1, "raman_active": false, "kinetic_energy": "Cl 79%"}, {"frequency_cm-1": 144, "symmetry": "B1g", "relative_intensity": null, "raman_active": true, "kinetic_energy": "O 93%", "motion": "turns SeO₃ groups"}, {"frequency_cm-1": 146, "symmetry": "B2g", "relative_intensity": null, "raman_active": true, "kinetic_energy": "Cl 68%, Tm 20%"}, {"frequency_cm-1": 147, "symmetry": "Au", "relative_intensity": null, "raman_active": false, "kinetic_energy": "O 35%, Se 30%, Tm 28%"}, {"frequency_cm-1": 147, "symmetry": "Ag", "relative_intensity": null, "raman_active": true, "kinetic_energy": "Tm 80%"}, {"frequency_cm-1": 153, "symmetry": "B3u (∥ a)", "relative_intensity": 0, "raman_active": false, "kinetic_energy": "Tm 79%"}, {"frequency_cm-1": 162, "symmetry": "B2u (∥ b)", "relative_intensity": 5, "raman_active": false, "kinetic_energy": "Se 41%, Tm 38%, O 19%"}, {"frequency_cm-1": 183, "symmetry": "B2g", "relative_intensity": null, "raman_active": true, "kinetic_energy": "O 53%, Tm 24%, Se 23%"}, {"frequency_cm-1": 186, "symmetry": "B1g", "relative_intensity": null, "raman_active": true, "kinetic_energy": "Tm 58%, Se 22%, O 20%"}, {"frequency_cm-1": 192, "symmetry": "Au", "relative_intensity": null, "raman_active": false, "kinetic_energy": "O 87%", "motion": "turns SeO₃ groups"}, {"frequency_cm-1": 195, "symmetry": "B3g", "relative_intensity": null, "raman_active": true, "kinetic_energy": "Tm 60%, Se 23%, O 16%"}, {"frequency_cm-1": 204, "symmetry": "B3u (∥ a)", "relative_intensity": 11, "raman_active": false, "kinetic_energy": "Tm 32%, Se 30%, O 23%"}, {"frequency_cm-1": 205, "symmetry": "Ag", "relative_intensity": null, "raman_active": true, "kinetic_energy": "Se 43%, O 34%, Cl 22%"}, {"frequency_cm-1": 215, "symmetry": "B1u (∥ c)", "relative_intensity": 14, "raman_active": false, "kinetic_energy": "Tm 31%, Cl 30%, Se 26%"}, {"frequency_cm-1": 219, "symmetry": "B1u (∥ c)", "relative_intensity": 18, "raman_active": false, "kinetic_energy": "O 56%, Tm 33%"}, {"frequency_cm-1": 231, "symmetry": "B3u (∥ a)", "relative_intensity": 0, "raman_active": false, "kinetic_energy": "Cl 71%, Se 18%"}, {"frequency_cm-1": 234, "symmetry": "Ag", "relative_intensity": null, "raman_active": true, "kinetic_energy": "Cl 71%, Se 17%"}, {"frequency_cm-1": 243, "symmetry": "Ag", "relative_intensity": null, "raman_active": true, "kinetic_energy": "O 79%"}, {"frequency_cm-1": 243, "symmetry": "B2g", "relative_intensity": null, "raman_active": true, "kinetic_energy": "Se 49%, O 40%", "motion": "shifts SeO₃ groups"}, {"frequency_cm-1": 247, "symmetry": "B2g", "relative_intensity": null, "raman_active": true, "kinetic_energy": "Cl 96%"}, {"frequency_cm-1": 252, "symmetry": "B3u (∥ a)", "relative_intensity": 5, "raman_active": false, "kinetic_energy": "O 87%", "motion": "turns SeO₃ groups"}, {"frequency_cm-1": 258, "symmetry": "B1u (∥ c)", "relative_intensity": 0, "raman_active": false, "kinetic_energy": "Cl 56%, Se 24%, O 17%"}, {"frequency_cm-1": 288, "symmetry": "Au", "relative_intensity": null, "raman_active": false, "kinetic_energy": "O 78%", "motion": "stretches Tm–O"}, {"frequency_cm-1": 303, "symmetry": "B3g", "relative_intensity": null, "raman_active": true, "kinetic_energy": "O 90%"}, {"frequency_cm-1": 307, "symmetry": "B1g", "relative_intensity": null, "raman_active": true, "kinetic_energy": "O 88%"}, {"frequency_cm-1": 314, "symmetry": "B2u (∥ b)", "relative_intensity": 9, "raman_active": false, "kinetic_energy": "O 89%", "motion": "turns SeO₃ groups"}, {"frequency_cm-1": 338, "symmetry": "Au", "relative_intensity": null, "raman_active": false, "kinetic_energy": "O 96%", "motion": "stretches Tm–O"}, {"frequency_cm-1": 344, "symmetry": "B2u (∥ b)", "relative_intensity": 7, "raman_active": false, "kinetic_energy": "O 92%", "motion": "bends SeO₃ groups"}, {"frequency_cm-1": 355, "symmetry": "B1g", "relative_intensity": null, "raman_active": true, "kinetic_energy": "O 92%", "motion": "stretches Tm–O"}, {"frequency_cm-1": 358, "symmetry": "B3g", "relative_intensity": null, "raman_active": true, "kinetic_energy": "O 93%", "motion": "stretches Tm–O"}, {"frequency_cm-1": 426, "symmetry": "Ag", "relative_intensity": null, "raman_active": true, "kinetic_energy": "O 74%, Se 24%", "motion": "bends SeO₃ groups"}, {"frequency_cm-1": 436, "symmetry": "B3u (∥ a)", "relative_intensity": 17, "raman_active": false, "kinetic_energy": "O 71%, Se 25%", "motion": "bends SeO₃ groups"}, {"frequency_cm-1": 443, "symmetry": "B1u (∥ c)", "relative_intensity": 1, "raman_active": false, "kinetic_energy": "O 81%, Se 18%", "motion": "bends SeO₃ groups"}, {"frequency_cm-1": 446, "symmetry": "B2g", "relative_intensity": null, "raman_active": true, "kinetic_energy": "O 82%, Se 16%", "motion": "bends SeO₃ groups"}, {"frequency_cm-1": 507, "symmetry": "Ag", "relative_intensity": null, "raman_active": true, "kinetic_energy": "O 87%", "motion": "bends SeO₃ groups"}, {"frequency_cm-1": 523, "symmetry": "B3u (∥ a)", "relative_intensity": 21, "raman_active": false, "kinetic_energy": "O 83%, Se 16%", "motion": "bends SeO₃ groups"}, {"frequency_cm-1": 526, "symmetry": "B2g", "relative_intensity": null, "raman_active": true, "kinetic_energy": "O 85%", "motion": "bends SeO₃ groups"}, {"frequency_cm-1": 537, "symmetry": "B1u (∥ c)", "relative_intensity": 7, "raman_active": false, "kinetic_energy": "O 83%, Se 16%", "motion": "bends SeO₃ groups"}, {"frequency_cm-1": 657, "symmetry": "B2u (∥ b)", "relative_intensity": 100, "raman_active": false, "kinetic_energy": "O 84%, Se 15%", "motion": "stretches Se–O antisymmetrically"}, {"frequency_cm-1": 657, "symmetry": "Au", "relative_intensity": null, "raman_active": false, "kinetic_energy": "O 85%, Se 15%", "motion": "stretches Se–O antisymmetrically"}, {"frequency_cm-1": 713, "symmetry": "B3g", "relative_intensity": null, "raman_active": true, "kinetic_energy": "O 88%", "motion": "stretches Se–O antisymmetrically"}, {"frequency_cm-1": 716, "symmetry": "B1g", "relative_intensity": null, "raman_active": true, "kinetic_energy": "O 88%", "motion": "stretches Se–O antisymmetrically"}, {"frequency_cm-1": 739, "symmetry": "B1u (∥ c)", "relative_intensity": 75, "raman_active": false, "kinetic_energy": "O 87%", "motion": "stretches Se–O antisymmetrically"}, {"frequency_cm-1": 771, "symmetry": "Ag", "relative_intensity": null, "raman_active": true, "kinetic_energy": "O 87%", "motion": "stretches Se–O antisymmetrically"}, {"frequency_cm-1": 791, "symmetry": "B3u (∥ a)", "relative_intensity": 16, "raman_active": false, "kinetic_energy": "O 89%", "motion": "stretches Se–O antisymmetrically"}, {"frequency_cm-1": 842, "symmetry": "B2g", "relative_intensity": null, "raman_active": true, "kinetic_energy": "O 89%", "motion": "stretches Se–O"}, {"frequency_cm-1": 864, "symmetry": "B3u (∥ a)", "relative_intensity": 1, "raman_active": false, "kinetic_energy": "O 91%", "motion": "stretches Se–O symmetrically"}, {"frequency_cm-1": 876, "symmetry": "B1u (∥ c)", "relative_intensity": 27, "raman_active": false, "kinetic_energy": "O 91%", "motion": "stretches Se–O symmetrically"}, {"frequency_cm-1": 881, "symmetry": "Ag", "relative_intensity": null, "raman_active": true, "kinetic_energy": "O 93%", "motion": "stretches Se–O symmetrically"}, {"frequency_cm-1": 881, "symmetry": "B2g", "relative_intensity": null, "raman_active": true, "kinetic_energy": "O 89%", "motion": "stretches Se–O"}]}, "structure": {"cell": {"a": 7.228, "b": 6.831, "c": 8.676}, "sites": [["Tm", "4c", 0.1002, 0.25, 0.0386], ["Se", "4c", 0.2103, 0.25, 0.6335], ["Cl", "4c", 0.4317, 0.25, 0.1861], ["O", "4c", 0.2496, 0.25, 0.8234], ["O", "8d", 0.1391, 0.5715, 0.0694]], "relaxed_in": "r²SCAN", "starting_structure": "a calculated one from the Materials Project"}, "ground_state": {"method": "r²SCAN", "program": "our DFT code", "energy_above_hull_meV_per_atom": 0, "magnetic_order_without_4f_moments": "none"}, "notes_on_the_results": {"notes": ["The Born charges, as means over directions and each element's atoms, are 4.06 for Tm, 2.88 for Se, −1.27 for Cl and −1.89 for O. A line's dipole needn't follow from the mean Born charges, since their principal values run from 1.94 to 3.71 for Se, from −2.07 to −0.81 for Cl and from −3.72 to −0.81 for O."]}, "run_times": {"this_property": ["Our DFT code, r²SCAN DFPT Γ-point phonons, permittivity and Born charges with their ground state (24 atoms, 24 k-points, 96-point k-mesh for the field's response in a reduced basis): 8.7 min on 16 vCPUs (AMD EPYC)."]}}